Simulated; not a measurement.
{"formula": "Y8PTe3Se3", "space_group": "R-3m", "property": "Bader charges", "method": {"name": "r²SCAN+rVV10, with Bader's analysis of the density", "program": "our DFT code", "known_error": "In our tests on over 100 crystals, our DFT code's and VASP's mean charges of an element differed by 0.01 e in the median, and by about 0.3 e at most, in perchlorates, where our DFT code's match a calculation with all the electrons."}, "notes": ["Sites are numbered by element in the order of the structure's list, and are given only where an element's atoms differ by 0.05 e or more.", "A Bader charge is not an oxidation state: in a salt it's usually smaller, and in an alloy it also counts how the atoms share the space.", "Our own script averages the atoms' charges, and gives any maximum of the density on a bond between two like atoms of a non-metal or metalloid to those atoms.", "Electrons between the atoms, as in an electride, count as an atom's unless the density has a maximum there.", "The values leave out spin–orbit coupling."], "values": {"mean_charges_e": {"Y": 1.56, "P": -2.24, "Te": -1.59, "Se": -1.82}, "charges_of_unlike_sites_e": {"Y1": 1.68, "Y2": 1.52}, "mean_basin_volumes_Å3": {"Y": 19.4, "P": 31.0, "Te": 41.3, "Se": 33.1}}, "structure": {"cell": {"a": 8.245, "c": 20.84}, "sites": [["Y", "6c", 0, 0, 0.2618], ["Y", "18h", 0.161, 0.839, 0.0721], ["P", "3a", 0, 0, 0], ["Te", "9d", 0.5, 0, 0.5], ["Se", "9e", 0.5, 0, 0]], "relaxed_in": "r²SCAN+rVV10", "starting_structure": "a calculated one from the Alexandria database"}, "ground_state": {"method": "r²SCAN+rVV10", "program": "our DFT code", "energy_above_hull_meV_per_atom": 67, "magnetic_order": "none"}, "run_times": {"this_property": ["Our DFT code, r²SCAN+rVV10 single point with Bader charges (15 atoms, 6×6×6 k-mesh): 9 s on 16 vCPUs (AMD EPYC)."]}}